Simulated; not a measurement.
{"formula": "Al2TeSe2", "space_group": "I4_1md", "property": "band gap", "method": {"name": "HSE06, without phonons or spin–orbit coupling, but for the values that name the coupling", "program": "dft", "known_error": "In our tests on 150 semiconductors to which it gave 1 to 4 eV, HSE06 missed the measured gap by 0.3 eV on average, and was up to about 1 eV too narrow in ionic ones."}, "notes": ["HSE06's band edges were sought on its k-mesh, at points where the ground state's bands lie at or near their edges, and where its own levels pointed to a narrower gap. So a place that symmetry doesn't fix is usually taken from those bands, and is only rough.", "The change that spin–orbit coupling makes to the gap is from HSE06 made self-consistent with it.", "In our tests on 16 gaps under 4 eV, HSE06 with the coupling was 0.2 eV narrower than measured on average, and it can be 1 eV narrower in an ionic crystal.", "Coordinates of k are in the reciprocal axes of the conventional cell."], "structure": {"cell": {"a": 7.27, "c": 10.669}, "sites": [["Al", "8b", 0, 0.2213, 0], ["Te", "4a", 0, 0, 0.6017], ["Se", "8b", 0, 0.25, 0.2249]], "relaxed_in": "r²SCAN+rVV10", "starting_structure": "a calculated one, made by putting other elements into a structure from the Materials Project or the Crystallography Open Database and relaxing it with the learned potential PET-OMat"}, "values": {"band_gap_eV": 3.29, "gap_type": "indirect", "valence_top_at": "near k = (0.33, 0.33, 0)", "conduction_bottom_at": "zone-boundary point k = (0.5, 0, 0.5)", "least_direct_gap_eV": 3.4, "least_direct_gap_at": "Γ", "band_gap_with_spin_orbit_eV": 3.14, "least_direct_gap_with_spin_orbit_eV": 3.2}, "ground_state": {"method": "r²SCAN+rVV10", "program": "dft", "energy_above_hull_meV_per_atom": 0, "band_gap_eV": 2.89, "band_gap_with_spin_orbit_eV": 2.77, "magnetic_order": "none"}, "run_times": {"this_property": ["HSE06 single point with band energies, 2 runs (10 atoms): 27 s (16 k-points, bands at 2 k-points) and 41 s (75 k-points, bands at 5 k-points) on 16 vCPUs (AMD EPYC).", "HSE06+SOC single point with band energies (10 atoms, 16 k-points, bands at 2 k-points): 2.3 min on 16 vCPUs (AMD EPYC).", "Together these used 54 vCPU-minutes."]}}